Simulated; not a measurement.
{"formula": "Zn3Se2S", "space_group": "Cc", "property": "piezoelectric response", "method": {"name": "r²SCAN, from the Berry phases and stresses of strained cells, the Born charges and the vibrations at Γ, at 0 K", "program": "dft", "known_error": "In our tests of r²SCAN on three crystals like wurtzite, d₃₃ was 2 to 20% from the measured one, and a soft crystal's coefficients, or those whose electrons' and atoms' parts largely cancel, can be much further off."}, "notes": ["The coefficients are the independent ones of one domain, in Voigt's notation, with x along a and y in the plane of a and b. e is for a held strain, and d for a free crystal.", "The remaining notes are on the crystal's structure and ground state.", "The gap in r²SCAN is typically 20 to 30% too narrow, by our tests."], "caution": "Some of these results are doubtful; see the notes after them.", "values": {"largest_longitudinal_e_C_per_m2": 0.05, "largest_longitudinal_d_pC_per_N": 0.5, "largest_shear_d_pC_per_N": 1.0, "size_of_hydrostatic_d_pC_per_N": 0.0, "largest_longitudinal_g_mV_m_per_N": 6.6, "largest_thickness_coupling_k2_percent": 0.0, "largest_shear_thickness_coupling_k2_percent": 0.0, "largest_clamped_film_e31f_C_per_m2": 0.04, "largest_harvesting_figure_GPa": 0.0, "e_C_per_m2": {"e11": 0.03, "e12": -0.03, "e13": 0.0, "e15": 0.02, "e24": 0.03, "e26": -0.03, "e31": 0.03, "e32": 0.02, "e33": -0.05, "e35": 0.0}, "d_pC_per_N": {"d11": 0.4, "d12": -0.4, "d13": 0.0, "d15": 0.4, "d24": 0.7, "d26": -0.7, "d31": 0.3, "d32": 0.3, "d33": -0.5, "d35": 0.0}, "elastic_constants_GPa": {"C11": 120, "C12": 48.3, "C13": 39.9, "C22": 120, "C23": 40.2, "C33": 128, "C44": 27.8, "C55": 27.7, "C66": 35.9, "C15": 11.6, "C25": -11.5, "C35": -0.1, "C46": -11.6}}, "structure": {"cell": {"a": 6.825, "b": 11.823, "c": 6.822, "beta": 109.44}, "sites": [["Zn", "4a", 0, 0.0775, 0], ["Zn", "4a", 0.0034, 0.2432, 0.513], ["Zn", "4a", 0.0186, 0.4165, 0.0135], ["Se", "4a", 0.3817, 0.084, 0.1335], ["Se", "4a", 0.3826, 0.2521, 0.6334], ["S", "4a", 0.3823, 0.4187, 0.1342]], "relaxed_in": "r²SCAN", "starting_structure": "a calculated one from the Alexandria database"}, "ground_state": {"method": "r²SCAN", "program": "dft", "energy_above_hull_meV_per_atom": 5, "magnetic_order": "none"}, "notes_on_the_results": {"notes": ["The longitudinal e is largest in size along (x, y, z) = (−0.46, 0.82, 0.35), at +0.05 C/m². Of that, −0.79 comes from the electrons with the atoms held, and +0.84 from the atoms' shifts.", "A plate's most nearly longitudinal thickness vibration has a coupling k² of under 0.1%, however the plate is cut. A shear thickness vibration's k² is under 0.1% in any cut.", "In a film that its substrate holds in the plane, the transverse coefficient e₃₁,f, which is the charge on its faces for a stretch in the plane, is up to 0.04 C/m² in size, with the film's normal along (x, y, z) = (0.39, 0.73, 0.57). The harvesting figure e₃₁,f²/ε is under 0.1 GPa.", "In size, the largest longitudinal d is 0.5 pC/N, along (x, y, z) = (−0.44, 0.82, 0.36). The largest voltage coefficient g of a plate with electrodes on its faces, which is d over the free crystal's permittivity, both along its normal, is 6.6 mV m/N, along (x, y, z) = (−0.44, 0.82, 0.36). The largest shear coefficient of any cut is 1.0 pC/N in size, with the field along b, and the shear in a plane that contains the field. The hydrostatic coefficient, which is the polarisation that an equal pressure on all sides gives, is 0.0 pC/N in size.", "No total e here reaches 0.1 C/m², and two programs' values can differ by 0.02 C/m², so e and the figures that follow from it are rough."]}, "run_times": {"this_property": ["r²SCAN DFPT Γ-point phonons, permittivity and Born charges with their ground state (12 atoms, 4×4×4 k-mesh, 6×6×6 k-mesh for the density and further k-points of its own for the field's response): 2.6 min on 16 vCPUs (AMD EPYC).", "r²SCAN single point with Berry-phase polarisation, 9 runs (12 atoms, 4×4×4 k-mesh): 48 to 74 s each on 4 vCPUs (AMD EPYC), summing to 9.1 min.", "Together these used 78 vCPU-minutes."]}}